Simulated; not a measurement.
{"material": "amorphous SiO₂/largely crystalline HfO₂ with an oxide layer of 75% Mg and 25% Ga", "family": "dipole layers between amorphous silica and largely crystalline hafnia", "design": {"dopant": "Ga", "codopant": "Mg", "share": 75}, "added_cations_1e14_per_cm2": {"Ga": 1.81, "Mg": 5.44}, "method": "Learned potentials made this structure. NEP89 quenched the two films, and PET-MAD relaxed them, and then, with every mass set to 25 u, melted the middle of the stack at 5000 K, held it at 3200 K for 4.5 ps, cooled it to 1400 K in 9 ps and then to 100 K, and relaxed it. r²SCAN at 500 eV (PAW, Γ point, dipole correction) then relaxed it for up to 12 steps, towards 0.12 eV/Å. Atoms tagged 0 stayed where the potentials put them, and those tagged 2 moved as one body. The undoped stacks' and crystalline oxides' values were calculated beforehand in the DFT code, with the same PAW files. A threshold shift is the vacuum step of a blank, which is the same stack with a layer of HfO₂, less this stack's.", "check_against_measurements": "This method missed its check: for six elements, differences between mean shifts were 0.32 V off, where 0.25 was allowed and predicting no change gives 0.44. That supports a large change's direction, and not its size. The other quantities are unchecked. No measured shift was compared for Ga.", "limits": "There is no silicon channel, gate metal or fixed charge, and the layer was put at the interface by hand. The potentials have no explicit long-range electrostatics. PET-MAD's energies favour large dipoles more than r²SCAN's do, so it probably exaggerates differences between layers. The slab's free faces can set its gap. The melt's height is fixed by an assumed volume for each oxide, which the added thickness mostly repeats.", "note": "This is one small glass. Its step scatters from glass to glass by 0.6 to 1.2 V, depending on the layer, so only the mean of many is a prediction. A state's shares are as the DFT code divides it among the atoms, and another division would give other shares.", "zero_of_the_shifts": "The blank only adds HfO₂ to HfO₂, which should shift nothing, yet its vacuum step lies 0.26 ± 0.05 V from that of the stack with no layer, for an unknown cause. So the zero of these shifts is unsure by about that much, and those from the blank were mostly more negative than the measured ones. This layer's mean shift is negative from the blank and positive from the stack with no layer, so the calculation doesn't show which way it moves a threshold.", "threshold_shift_of_all_cells_V": {"mean": -0.257, "standard_error": 0.077, "cells": 128, "mean_from_the_stack_with_no_layer": 0.007}, "r2SCAN": {"vacuum_step_hafnia_less_silica_eV": -2.047, "slab_gap_eV": 3.683, "highest_filled_state_shares": {"Si": 0.04, "O": 0.94, "Hf": 0.01, "Mg": 0.01, "Ga": 0.0}, "lowest_empty_state_shares": {"Si": 0.0, "O": 0.42, "Hf": 0.58, "Mg": 0.0, "Ga": 0.0}, "threshold_shift_V": 0.252, "largest_force_left_eV_per_angstrom": 0.081, "dopants": {"Ga": {"effective_coordination_number": 4.01, "oxygen_bond_angstrom": 1.868, "share_of_its_oxygens_on_Si": 0.29, "share_of_its_oxygens_on_Hf": 0.86}, "Mg": {"effective_coordination_number": 4.07, "oxygen_bond_angstrom": 2.009, "share_of_its_oxygens_on_Si": 0.25, "share_of_its_oxygens_on_Hf": 0.79}}, "Si_O_Si_bridges": 43, "oxygens_on_one_Si": 10, "O_O_bonds": 0}, "structure_from_the_learned_potentials": {"cell_angstrom": [10.5, 10.5, 28.0], "elements": "Si O O Si O O Si O O O O O O O O O O O Si Si O Si O O O O Si Si O O Si O O Si Si O Si O Si Si O O O O Si Si O O O O O O O Si Si O O O Si Si Si O O Si O O O Si O O O Si O O O O Hf O O O O Hf O O O O Hf O O O O O O Hf O Hf O O Hf O O O O Hf Hf Hf Hf Hf O Hf Hf Hf Hf O Hf Hf Hf O Hf O O O O Hf O Hf O O O O O O O O O O Hf O O Hf O Hf O O O Mg O O Mg O O O O O Mg Mg Ga Mg Mg O Ga", "tags": "00100110100011011001000010011011101100100111100001101101110010010111010111121121111211222212122221221222112121112122112211122111221212221122211211111111111111111", "positions_angstrom": [[9.808, 4.388, 6.077], [6.827, 3.411, 7.87], [10.075, 6.83, 12.039], [0.954, 9.727, 6.524], [6.502, 7.398, 5.528], [4.79, 6.864, 10.068], [3.034, 4.513, 9.273], [2.878, 5.903, 8.433], [8.471, 7.584, 9.885], [0.759, 0.532, 5.538], [5.803, 4.938, 6.08], [9.678, 7.114, 7.532], [7.232, 0.464, 11.365], [3.102, 1.797, 11.847], [9.866, 4.404, 7.691], [2.871, 8.318, 9.122], [9.411, 3.236, 14.376], [4.779, 7.23, 7.365], [6.358, 0.833, 6.512], [9.892, 1.688, 10.575], [8.28, 4.0, 5.682], [10.03, 7.358, 5.969], [0.396, 3.266, 5.584], [7.738, 0.859, 7.411], [5.526, 5.416, 12.287], [0.888, 8.255, 5.843], [6.811, 3.658, 6.274], [9.479, 8.045, 11.082], [2.494, 9.741, 11.24], [4.859, 0.7, 7.228], [0.096, 4.177, 9.096], [8.732, 8.923, 12.181], [6.503, 4.442, 10.157], [3.263, 0.778, 7.662], [5.829, 3.372, 9.16], [3.358, 4.877, 10.869], [3.914, 7.117, 8.708], [10.159, 9.804, 7.546], [6.108, 1.591, 11.538], [6.037, 6.415, 6.723], [4.265, 3.652, 8.689], [0.925, 4.685, 12.431], [5.697, 1.981, 10.011], [1.66, 3.682, 9.084], [4.332, 6.121, 11.468], [0.844, 1.93, 6.389], [7.196, 6.24, 7.882], [6.655, 10.052, 5.531], [10.175, 5.834, 5.402], [0.929, 1.254, 10.609], [0.202, 5.56, 9.922], [2.39, 1.992, 6.952], [0.285, 8.697, 10.317], [2.486, 0.824, 10.748], [7.415, 8.677, 5.925], [9.372, 1.902, 12.074], [9.701, 3.15, 9.933], [3.17, 0.878, 9.273], [9.21, 0.554, 8.058], [8.287, 7.394, 8.3], [9.556, 1.78, 13.67], [6.299, 2.237, 5.667], [8.869, 8.301, 5.281], [1.902, 8.463, 10.425], [10.222, 1.77, 7.589], [8.133, 5.0, 12.296], [5.369, 0.732, 12.769], [6.765, 4.488, 11.776], [7.6, 8.695, 7.568], [9.114, 0.602, 9.657], [2.43, 9.941, 7.192], [0.773, 5.912, 11.396], [6.037, 2.226, 18.404], [7.969, 2.667, 16.878], [3.053, 2.708, 14.432], [6.349, 8.971, 22.708], [4.216, 8.395, 14.107], [2.235, 10.115, 18.864], [2.851, 8.974, 22.71], [9.132, 4.608, 18.449], [10.003, 9.819, 19.072], [7.381, 10.01, 13.069], [6.373, 4.716, 19.096], [4.595, 6.568, 20.705], [3.685, 7.57, 15.82], [1.96, 7.01, 11.168], [4.594, 2.571, 22.282], [9.847, 6.532, 22.666], [1.097, 9.293, 20.896], [2.847, 3.719, 22.719], [3.114, 5.066, 19.076], [6.345, 1.278, 22.652], [9.908, 5.692, 15.316], [2.848, 10.408, 21.176], [1.09, 1.323, 20.697], [6.349, 10.409, 21.18], [4.593, 1.318, 20.696], [1.911, 0.7, 16.544], [9.849, 10.413, 21.182], [9.849, 8.976, 22.714], [6.077, 8.844, 14.041], [4.598, 9.291, 20.89], [8.098, 1.322, 20.7], [4.599, 7.825, 22.286], [1.086, 1.321, 18.399], [8.084, 2.853, 18.886], [1.095, 2.571, 22.286], [3.075, 6.203, 17.392], [6.342, 3.719, 22.709], [2.736, 9.202, 17.023], [8.192, 9.116, 18.431], [9.488, 4.02, 16.292], [8.1, 7.825, 22.287], [7.795, 10.103, 16.818], [6.346, 5.159, 21.185], [2.846, 5.16, 21.192], [7.654, 6.041, 18.021], [6.475, 10.226, 19.093], [1.098, 7.827, 22.291], [9.845, 1.28, 22.657], [3.528, 7.877, 18.442], [1.093, 8.93, 15.496], [4.626, 9.929, 17.116], [9.847, 5.162, 21.193], [8.101, 6.571, 20.704], [2.551, 3.183, 16.31], [2.026, 5.024, 16.16], [9.107, 7.471, 17.648], [8.098, 4.045, 20.899], [8.102, 9.294, 20.894], [1.407, 7.394, 17.507], [2.848, 6.532, 22.663], [6.449, 2.966, 12.326], [2.843, 1.277, 22.647], [1.097, 4.046, 20.904], [6.351, 6.529, 22.657], [6.157, 0.646, 17.089], [4.426, 4.19, 16.933], [4.593, 4.042, 20.894], [8.096, 2.573, 22.286], [9.845, 3.722, 22.719], [4.505, 3.491, 18.83], [2.837, 2.442, 18.33], [1.093, 6.574, 20.709], [9.788, 1.978, 18.906], [10.499, 7.345, 16.16], [0.646, 1.354, 13.823], [0.597, 2.872, 16.823], [5.113, 8.739, 18.885], [3.891, 7.202, 12.613], [5.46, 1.773, 15.524], [6.655, 7.685, 18.474], [8.503, 0.685, 14.198], [7.389, 5.144, 16.336], [1.943, 3.003, 12.805], [6.242, 3.563, 16.127], [4.275, 1.352, 14.095], [0.963, 8.298, 19.176], [9.604, 5.134, 13.44], [3.276, 10.224, 14.355], [1.423, 0.069, 14.828]]}, "structure_after_r2SCAN": {"cell_angstrom": [10.5, 10.5, 28.0], "elements": "Si O O Si O O Si O O O O O O O O O O O Si Si O Si O O O O Si Si O O Si O O Si Si O Si O Si Si O O O O Si Si O O O O O O O Si Si O O O Si Si Si O O Si O O O Si O O O Si O O O O Hf O O O O Hf O O O O Hf O O O O O O Hf O Hf O O Hf O O O O Hf Hf Hf Hf Hf O Hf Hf Hf Hf O Hf Hf Hf O Hf O O O O Hf O Hf O O O O O O O O O O Hf O O Hf O Hf O O O Mg O O Mg O O O O O Mg Mg Ga Mg Mg O Ga", "tags": "00100110100011011001000010011011101100100111100001101101110010010111010111121121111211222212122221221222112121112122112211122111221212221122211211111111111111111", "positions_angstrom": [[9.808, 4.388, 6.077], [6.827, 3.411, 7.87], [10.06, 6.803, 11.998], [0.954, 9.727, 6.524], [6.502, 7.398, 5.528], [4.796, 6.803, 10.052], [3.024, 4.507, 9.25], [2.878, 5.903, 8.433], [8.463, 7.593, 9.884], [0.759, 0.532, 5.538], [5.803, 4.938, 6.08], [9.678, 7.114, 7.532], [7.224, 0.342, 11.267], [3.186, 1.77, 11.849], [9.866, 4.404, 7.691], [2.89, 8.323, 9.14], [9.347, 3.271, 14.285], [4.779, 7.23, 7.365], [6.358, 0.833, 6.512], [9.905, 1.717, 10.563], [8.28, 4.0, 5.682], [10.03, 7.358, 5.969], [0.396, 3.266, 5.584], [7.738, 0.859, 7.411], [5.422, 5.261, 12.299], [0.888, 8.255, 5.843], [6.811, 3.658, 6.274], [9.483, 8.044, 11.07], [2.475, 9.748, 11.248], [4.859, 0.7, 7.228], [0.112, 4.187, 9.08], [8.782, 8.916, 12.2], [6.476, 4.42, 10.151], [3.263, 0.778, 7.662], [5.823, 3.354, 9.145], [3.294, 4.864, 10.852], [3.914, 7.117, 8.708], [10.159, 9.804, 7.546], [6.138, 1.502, 11.456], [6.037, 6.415, 6.723], [4.265, 3.652, 8.689], [0.892, 4.668, 12.378], [5.709, 1.937, 9.948], [1.661, 3.665, 9.042], [4.318, 6.071, 11.451], [0.844, 1.93, 6.389], [7.196, 6.24, 7.882], [6.655, 10.052, 5.531], [10.175, 5.834, 5.402], [0.965, 1.362, 10.713], [0.246, 5.582, 9.878], [2.39, 1.992, 6.952], [0.288, 8.695, 10.302], [2.504, 0.823, 10.758], [7.415, 8.677, 5.925], [9.266, 1.916, 12.009], [9.713, 3.173, 9.92], [3.148, 0.874, 9.272], [9.21, 0.554, 8.058], [8.287, 7.394, 8.3], [9.504, 1.817, 13.595], [6.299, 2.237, 5.667], [8.869, 8.301, 5.281], [1.9, 8.462, 10.429], [10.222, 1.77, 7.589], [8.046, 5.026, 12.287], [5.389, 0.655, 12.692], [6.718, 4.425, 11.768], [7.6, 8.695, 7.568], [9.176, 0.597, 9.655], [2.43, 9.941, 7.192], [0.782, 5.911, 11.368], [5.983, 2.268, 18.275], [7.889, 2.749, 16.717], [3.013, 2.762, 14.297], [6.297, 9.029, 22.518], [4.235, 8.464, 14.001], [2.188, 10.19, 18.692], [2.799, 9.031, 22.52], [9.074, 4.693, 18.282], [9.949, 9.926, 18.887], [7.386, 9.989, 13.036], [6.332, 4.779, 18.911], [4.544, 6.626, 20.515], [3.657, 7.635, 15.672], [1.96, 7.025, 11.195], [4.542, 2.628, 22.092], [9.795, 6.59, 22.476], [1.046, 9.35, 20.706], [2.795, 3.776, 22.529], [3.063, 5.126, 18.895], [6.293, 1.335, 22.462], [9.875, 5.737, 15.21], [2.796, 10.466, 20.986], [1.038, 1.38, 20.507], [6.298, 10.466, 20.99], [4.541, 1.375, 20.506], [1.83, 0.762, 16.384], [9.797, 10.47, 20.992], [9.797, 9.033, 22.524], [6.112, 8.83, 14.042], [4.546, 9.348, 20.7], [8.046, 1.379, 20.51], [4.547, 7.882, 22.096], [1.022, 1.406, 18.225], [8.005, 2.93, 18.725], [1.043, 2.628, 22.096], [3.013, 6.292, 17.225], [6.29, 3.777, 22.519], [2.688, 9.288, 16.849], [8.14, 9.186, 18.239], [9.458, 4.075, 16.18], [8.048, 7.882, 22.097], [7.735, 10.169, 16.634], [6.294, 5.216, 20.995], [2.794, 5.217, 21.002], [7.604, 6.12, 17.827], [6.433, 10.293, 18.909], [1.046, 7.884, 22.101], [9.794, 1.337, 22.467], [3.474, 7.959, 18.274], [1.043, 8.99, 15.322], [4.587, 10.007, 16.938], [9.796, 5.22, 21.003], [8.049, 6.628, 20.514], [2.52, 3.265, 16.152], [1.999, 5.096, 15.986], [9.072, 7.545, 17.49], [8.046, 4.102, 20.709], [8.05, 9.351, 20.704], [1.355, 7.474, 17.331], [2.796, 6.589, 22.473], [6.487, 2.871, 12.26], [2.792, 1.335, 22.457], [1.045, 4.103, 20.714], [6.299, 6.586, 22.467], [6.113, 0.732, 16.917], [4.403, 4.22, 16.753], [4.541, 4.099, 20.704], [8.044, 2.63, 22.096], [9.793, 3.779, 22.529], [4.463, 3.553, 18.641], [2.792, 2.507, 18.165], [1.042, 6.631, 20.519], [9.728, 2.093, 18.729], [10.452, 7.421, 15.982], [0.606, 1.424, 13.692], [0.567, 2.949, 16.687], [5.065, 8.829, 18.672], [3.951, 7.21, 12.554], [5.411, 1.834, 15.344], [6.601, 7.758, 18.292], [8.496, 0.694, 14.141], [7.33, 5.232, 16.147], [1.9, 2.992, 12.675], [6.198, 3.652, 15.877], [4.22, 1.408, 13.898], [0.895, 8.379, 18.985], [9.563, 5.161, 13.353], [3.244, 10.27, 14.251], [1.388, 0.125, 14.67]]}, "run_times": ["melt and quench of 2 cells with the learned potential PET-MAD, 64 runs (161 atoms): 2,047 to 5,762 s each on 4 vCPUs (AMD EPYC, Intel Xeon).", "r²SCAN relaxation, 128 runs (161 atoms): 95 to 1,109 s each on 16 vCPUs (AMD EPYC, Intel Xeon).", "HSE06 single point, 4 runs (161 atoms): 437 to 727 s each on 16 vCPUs (AMD EPYC, Intel Xeon)."]}